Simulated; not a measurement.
{"formula": "Zr5Si2Te2", "space_group": "Cmce", "property": "optical response and colour of a metal", "method": {"name": "r²SCAN", "program": "dft", "known_error": "In our tests on 21 metals, its reflectance near 633 nm missed the measured one by 4 percentage points in the median, but by 19 to 28 in copper, TiN and AuAl₂, and in an earlier test by 38 in VN."}, "notes": ["The spectrum is that of independent particles, without local fields or spin–orbit coupling. The free electrons' damping isn't calculated, but taken as 0.1 eV. The transitions between bands are smeared by 0.1 eV, and their lifetimes, which would smooth peaks and dips, are left out.", "A reflectance is a flat surface's at normal incidence, and the colour is that of its mirror reflection in daylight. They and ε are means over polarisations. The film is free-standing and has that mean ε, and the sunlight is AM1.5G. The sphere is far smaller than the wavelength, and a value for a range is a mean over photon energy.", "The lowest plasmon is taken as the first energy at which ε₁ rises through zero with an ε₂ under 2, or under 5 if that zero is sharp. The strongest peak of energy loss can lie far higher. Over 8 eV ε₁ often grazes zero, so the plasmon can be many eV wide, and another zero could have counted. Its energy hasn't been tested against measurement."], "values": {"unscreened_plasma_energy_of_free_electrons_eV": 1.39, "least_unscreened_plasma_energy_over_polarisations_eV": 1.2, "polarisation_of_plasmon_and_onset": "along c", "lowest_plasmon_eV": 17.88, "interband_onset_eV": null, "reflectance_percent": {"450 nm": 43, "550 nm": 45, "633 nm": 51, "650 nm": 51}, "permittivity_at_633_nm": {"ε1": -0.16, "ε2": 17}, "interband_ε2": {"0.5 eV": 82, "0.75 eV": 51, "1 eV": 36, "1.25 eV": 31, "1.5 eV": 24, "2 eV": 16, "3 eV": 12, "5 eV": 9.9}, "plasmonic_quality_−ε1/ε2_at_633_nm": 0.01, "colour_CIELAB": {"L*": 73, "a*": 4, "b*": 4, "C*": 6}, "sunlight_absorbed_by_an_opaque_piece_percent": 46, "daylight_through_a_10_nm_film_percent": 33, "width_of_hyperbolic_range_eV": 0.0, "absorption_of_a_small_sphere_in_water_um2_per_um3": {"400 to 700 nm": 16, "700 to 1350 nm": 5.6}, "mean_interband_ε2_from_800_to_2500_nm": 42}, "structure": {"cell": {"a": 14.67, "b": 7.191, "c": 7.164}, "sites": [["Zr", "4a", 0, 0, 0], ["Zr", "16g", 0.1198, 0.1689, 0.3284], ["Si", "8f", 0, 0.1236, 0.6228], ["Te", "8d", 0.2067, 0, 0]], "relaxed_in": "r²SCAN", "starting_structure": "a calculated one from the Alexandria database"}, "ground_state": {"method": "r²SCAN", "program": "dft", "energy_above_hull_meV_per_atom": 0, "magnetic_order": "none"}, "notes_on_the_results": {"notes": ["The free electrons' plasma energy is 1.39 eV (1.2 along a, 1.3 along b and 1.7 along c). The plasmon is given for light polarised along c, where the crystal conducts best. That polarisation's ε₁ first rises through zero at 2.34 eV, but with an ε₂ of 12 that is too damped to count as a plasmon. The lowest zero that is sharp, or has little loss, is the plasmon at 17.88 eV.", "Up to 8 eV, the mean ε₂ of the transitions between bands has a local peak of 11 at 5.6 eV. For light polarised along c, the ε₂ of the transitions between bands is already over 1 at 0.3 eV, the lowest energy that is looked at, so no onset is given. A clear window, in which it stays under 1 just above the plasmon, is looked for only where the plasmon lies under 5 eV.", "At 633 nm, by axis, ε is 2.9 + 14i along a, −2.3 + 18i along b and −1.0 + 17i along c. Depending on the polarisation, it reflects 45% along a, 55% along b and 52% along c, a contrast of 10 points.", "The absorption of a small sphere of it in water has no strong, clear peak between 0.5 and 5 eV, but rises to 37 μm² per μm³ by 5 eV. The sphere's plasmon needs ε₁ near −3.5 and a small ε₂.", "From 0.45 eV to 1.37 eV, ε₁ is negative for one polarisation and positive for another, and that is the widest of several such stretches. But to count as hyperbolic it has to be larger in size than ε₂ in both, and no such range is 0.05 eV wide. Within that stretch it comes nearest at 0.60 eV, where ε is 17 + 85i along a, 11 + 71i along b and −14 + 70i along c."]}, "run_times": {"this_property": ["r²SCAN single point with independent-particle optics (18 atoms, 144 k-points, 36-point k-mesh for the optics, 259 bands, k·p interpolation between the k-points): 77 s on 16 vCPUs (AMD EPYC)."]}}